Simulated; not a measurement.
{"formula": "Sc3GaO6", "space_group": "R-3", "property": "point defect", "of": {"defect": "interstitial O"}, "method": {"name": "HSE06 supercell at one k-point, with the atoms held where r²SCAN left them after a search in PBEsol, and corrected for its size", "program": "VASP 6.6.1, with our DFT code for the band gap and the permittivities, and pydefect 0.10.1 for the correction", "known_error": "This sort of defect wasn't checked systematically, but donors' levels deeper than 0.1 eV were 0.3 eV from measured ones on average, and anion vacancies' 0.5 eV."}, "notes": ["Charges from +2 to −2 were calculated, in a supercell of 80 atoms whose images lie 10.2 Å apart. There, at one mean-value k-point, away from Γ, VASP relaxed 17 defect structures with PBEsol, and then, with r²SCAN, the best at each charge that the defect held. A relaxation stops, often at its first step in the second functional, once it is predicted to gain under 4 meV more in the first or 8 meV in the second, and that gain is counted. One that runs out of steps may have up to 50 meV left. The size correction (after Kumagai and Oba) uses a static permittivity of 12.9 to 14.4 by axis.", "Each charge's spin was chosen in PBEsol, at a k-point that splits degenerate levels, so a higher one may be the true one. Only its likeliest places were calculated, so a lower one may have been missed. Only the nearest neighbours are listed, so longer bonds may be left out.", "The remaining notes are on the crystal's structure and ground state.", "The gap in r²SCAN is typically 20 to 30% too narrow, by our tests."], "caution": "Some of these results are doubtful; see the notes after them.", "values": {"host_band_gap_eV": 6.26, "stable_charges": [1, 0, -2], "further_charges_may_be_stable": true, "transition_levels": [{"charges": "+1/0", "above_valence_band_eV": 0.94, "below_conduction_band_eV": 5.32}, {"charges": "0/-2", "above_valence_band_eV": 2.9, "below_conduction_band_eV": 3.36}]}, "structure": {"cell": {"a": 8.773, "c": 10.228}, "sites": [["Sc", "18f", 0.0421, 0.2673, 0.2057], ["Ga", "3a", 0, 0, 0], ["Ga", "3b", 0, 0, 0.5], ["O", "18f", 0.0253, 0.2077, 0.4006], ["O", "18f", 0.0272, 0.1867, 0.8791]], "relaxed_in": "r²SCAN", "starting_structure": "a calculated one from the Alexandria database"}, "ground_state": {"method": "r²SCAN", "program": "our DFT code", "energy_above_hull_meV_per_atom": 11, "magnetic_order": "none"}, "notes_on_the_results": {"notes": ["VASP then ran HSE06 on five of the defect's structures and on the perfect cell, with the atoms held. Those are the states that were stable in r²SCAN or might become so, and the hybrid hasn't tested any other charge. The valence-band top is the perfect cell's highest level, moved by r²SCAN's step from its k-point to the true top, and the gap of 6.3 eV is HSE06's by our DFT code.", "The study in r²SCAN has these doubts. At a charge of +2, but for the move of the valence-band top to HSE06's, holes are bound hardly more deeply than in the perfect crystal, if at all, and may lie on the host. So that charge isn't counted. Whether a charge more positive than +1 is stable isn't known, since that turns on an energy that this method can't give. The hybrid ran only on its structures, so a level beside a charge of +2 isn't settled here either.", "As the Fermi level rises through the gap, the defect's charge goes from +1 to 0, then −2. (+1/0) lies 0.94 eV above the valence-band top and 5.32 eV below the conduction-band bottom. (0/−2) lies 2.90 eV above the valence-band top and 3.36 eV below the conduction-band bottom. It takes more than one electron at once (negative U), and there the charge −1 lies 0.49 eV higher.", "Counting from the valence-band top, the study from r²SCAN's energies, in the same gap, has (+2/+1) at 0.18 eV; (+1/0) at 0.99 eV; (0/−2) at 2.76 eV. Not all of that study's levels are settled.", "At a charge of −2, it has 1 Ga at 2.04 Å, 3 Sc at 2.08 Å and 3 O at 2.39 Å. At a charge of 0, it has 1 O at 1.49 Å, and one O atom has moved 0.9 Å away from it. At a charge of +1, with one unpaired electron and 77% of the atoms' spin on two O, it has 1 O at 1.36 Å, and one O atom has moved 0.7 Å away from it.", "At a charge of 0, HSE06 leaves a force of 1.4 eV/Å, net of any in the perfect cell, on an atom, so that state might gain up to some tenths of an eV by relaxing.", "HSE06 often makes so wide a gap too narrow, by a few tenths of an eV or, in the widest, by over 2 eV, so levels may lie further from one edge or both than is given, and one just inside the true gap may be missed.", "The remaining notes are on the crystal's structure and ground state.", "Learned potentials relaxed some other structures of this formula and put them higher, and DFT didn't calculate them, so one may still be lower."]}, "run_times": {"this_property": ["Our DFT code, r²SCAN single point (20 atoms, 54 k-points): 9 s on 4 vCPUs (Intel Xeon Platinum 8259CL).", "Our DFT code, HSE06 single point with band energies (20 atoms, 3×3×3 k-mesh, bands at 4 k-points): 95 s on 16 vCPUs (Intel Xeon).", "Our DFT code, r²SCAN single point with band energies (20 atoms, 81 k-points, bands at 4 k-points): 8 s on 4 vCPUs (Intel Xeon 6975P-C).", "Our DFT code, r²SCAN DFPT Γ-point phonons, permittivity and Born charges with their ground state (20 atoms, 54 k-points, further k-points of its own for the field's response): 75 s on 4 vCPUs (AMD EPYC 9R45).", "pydefect, finite-size charge corrections, 19 runs: 2 to 3 s each on 4 vCPUs, summing to 46 s.", "Its runs, timed or not, include those on the perfect crystal, and the semilocal search for the defect's structures."]}}